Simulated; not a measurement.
{"formula": "YPt7Sb2", "space_group": "I4/mmm", "property": "plasma frequency and Fermi velocity", "method": {"name": "r²SCAN", "program": "The DFT code and BoltzTraP2 26.3.1", "known_error": "In our tests on 28 metals, its plasma frequencies missed the measured ones by 13% in the median and were mostly too high, most of all in the magnets Fe and FeSn, at 1.7 and 2.6 times the measured."}, "notes": ["BoltzTraP2 interpolated the bands from 273 irreducible k-points. The sums over the Fermi surface are at 300 K, without spin–orbit coupling. The plasma frequency is Drude's, unscreened. All electrons are taken to have one mean free path λ, which isn't calculated. Correlations that make electrons heavier are left out."], "structure": {"cell": {"a": 4.031, "c": 22.779}, "sites": [["Y", "2a", 0, 0, 0], ["Pt", "2b", 0, 0, 0.5], ["Pt", "4d", 0, 0.5, 0.25], ["Pt", "8g", 0, 0.5, 0.0926], ["Sb", "4e", 0, 0, 0.33]], "relaxed_in": "r²SCAN", "starting_structure": "a calculated one from the Alexandria database"}, "values": {"plasma_frequency_eV": 4.43, "rms_fermi_velocity_1e5_m_per_s": 7.29, "resistivity_times_mean_free_path_1e-16_ohm_m2": 19.2, "lowest_plasma_frequency_eV": 4.41, "highest_plasma_frequency_eV": 4.44, "resistivity_times_mean_free_path_along_best_axis_1e-16_ohm_m2": 19.0, "resistivity_times_mean_free_path_along_worst_axis_1e-16_ohm_m2": 19.8}, "ground_state": {"method": "r²SCAN", "program": "dft", "energy_above_hull_meV_per_atom": 12, "magnetic_order": "none"}, "notes_on_the_results": {"notes": ["The plasma frequency is 4.44 eV in the ab plane and 4.41 along c, with a root mean square of 4.43. On their own k-mesh, these sums have 0.26 states per eV and atom at the Fermi level.", "The resistivity times λ is 19.0 × 10⁻¹⁶ Ω m² in the ab plane and 19.8 along c, with a harmonic mean of 19.2."]}, "run_times": {"this_property": ["r²SCAN single point with band energies (10 atoms, 256 k-points, bands at 51 k-points): 21 s on 4 vCPUs (AMD EPYC).", "r²SCAN single point with band energies, 4 runs (10 atoms, 256 k-points): from 12 s (bands at 106 k-points) to 26 s (bands at 320 k-points) on 16 vCPUs (AMD EPYC), summing to 77 s.", "BoltzTraP2, band interpolation and Boltzmann transport, 3 runs (10 atoms, 6 bands): from 10 s (106 irreducible k-points) to 12 s (51 irreducible k-points) on 4 vCPUs (AMD EPYC), summing to 32 s.", "Together these used 24 vCPU-minutes."]}}